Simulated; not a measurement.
{"formula": "TaRhP", "space_group": "Pnma", "property": "phonon spectrum", "method": {"name": "harmonic phonons by finite displacements in r²SCAN", "program": "Our DFT code for the forces and phonopy 4.13 for the interpolation, with our own scripts for the force constants and sums", "known_error": "In our tests of r²SCAN, 11 of 136 crystals with a measured structure had an imaginary mode, and in 7 crystals whose lowest mode was at 20i to 73i cm⁻¹, VASP's lay within 9 cm⁻¹ of it."}, "notes": ["The force constants are from frozen waves at 9 distinct wavevectors, on a superlattice that is at least 14 Å across.", "The electrons are smeared by 0.15 eV, which weakens any anomaly that comes from the Fermi surface.", "The zone's boundary is listed only where a wave doubles the cell.", "In a metal an imaginary mode can depend on the functional: in our test on a compound without moments, one of about 70i cm⁻¹ in r²SCAN was a real 75 in PBEsol.", "The k-points can move a metal's low modes far: in our tests a denser mesh raised one by half in one metal, and made a large imaginary one real in another.", "The dispersion's lines are in the reciprocal axes of the conventional cell, and run from Γ up to the wave that doubles the primitive cell. A point with * is interpolated, which is least sure for the lowest branches, and can make a real mode imaginary.", "A negative frequency is an imaginary one.", "Wavevectors q are in the reciprocal axes of the conventional cell.", "The values leave out spin–orbit coupling."], "caution": "Some of these results are doubtful; see the notes after them.", "structure": {"cell": {"a": 6.318, "b": 3.73, "c": 7.161}, "sites": [["Ta", "4c", 0.0302, 0.25, 0.1655], ["Rh", "4c", 0.1495, 0.25, 0.5629], ["P", "4c", 0.265, 0.25, 0.8729]], "relaxed_in": "r²SCAN", "starting_structure": "a calculated one from the Materials Project"}, "values": {"has_imaginary_modes": true, "most_imaginary_frequency_cm-1": -51, "most_imaginary_at": "q = (1/2, 1/2, 0)", "highest_frequency_cm-1": 403, "optical_frequencies_at_gamma_cm-1": [59, 75, 81, 103, 104, 107, 108, 116, 118, 128, 144, 146, 151, 153, 153, 167, 167, 177, 184, 187, 194, 282, 300, 318, 328, 336, 343, 347, 348, 365, 368, 372, 403], "frequencies_at_zone_boundary_cm-1": {"q = (1/2, 1/2, 0)": [-51, -51, -51, -51, 98, 98, 98, 98, 112, 112, 112, 112, 144, 144, 144, 144, 168, 168, 168, 168, 191, 191, 191, 191, 306, 306, 306, 306, 364, 364, 364, 364, 377, 377, 377, 377], "q = (1/2, 1/2, 1/2)": [-48, -48, -48, -48, 99, 99, 99, 99, 116, 116, 116, 116, 139, 139, 139, 139, 167, 167, 167, 167, 193, 193, 193, 193, 305, 305, 305, 305, 363, 363, 363, 363, 377, 377, 377, 377], "q = (0, 1/2, 1/2)": [41, 41, 45, 45, 106, 106, 107, 107, 112, 112, 118, 118, 128, 128, 148, 148, 157, 157, 160, 160, 189, 189, 201, 201, 292, 292, 316, 316, 358, 358, 362, 362, 365, 365, 390, 390], "q = (0, 1/2, 0)": [48, 48, 58, 58, 90, 90, 105, 105, 112, 112, 114, 114, 136, 136, 144, 144, 158, 158, 161, 161, 188, 188, 198, 198, 289, 289, 318, 318, 360, 360, 364, 364, 373, 373, 381, 381], "q = (0, 0, 1/2)": [56, 56, 60, 60, 95, 95, 106, 106, 116, 116, 117, 117, 121, 121, 134, 134, 162, 162, 164, 164, 182, 182, 194, 194, 292, 292, 328, 328, 336, 336, 347, 347, 361, 361, 386, 386], "q = (1/2, 0, 0)": [64, 64, 72, 72, 87, 87, 94, 94, 108, 108, 115, 115, 135, 135, 151, 151, 160, 160, 170, 170, 173, 173, 185, 185, 306, 306, 320, 320, 332, 332, 346, 346, 367, 367, 388, 388], "q = (1/2, 0, 1/2)": [73, 73, 77, 77, 87, 87, 90, 90, 112, 112, 123, 123, 134, 134, 138, 138, 164, 164, 168, 168, 179, 179, 182, 182, 297, 297, 326, 326, 335, 335, 343, 343, 369, 369, 383, 383]}, "dispersion_cm-1": {"(ζ, 0, 0)": {"ζ = 0": [0, 0, 0, 58, 75, 81, 103, 104, 107, 108, 115, 118, 128, 144, 146, 151, 153, 153, 167, 167, 177, 184, 187, 194, 282, 300, 318, 328, 336, 343, 347, 348, 365, 368, 372, 403], "ζ = 1/4*": [32, 42, 62, 66, 85, 90, 90, 91, 104, 111, 122, 124, 126, 140, 144, 148, 156, 163, 165, 170, 178, 183, 185, 188, 289, 308, 316, 329, 331, 338, 347, 347, 365, 368, 376, 399], "ζ = 1/2": [64, 64, 72, 72, 87, 87, 94, 94, 108, 108, 115, 115, 135, 135, 151, 151, 160, 160, 170, 170, 173, 173, 185, 185, 306, 306, 320, 320, 332, 332, 346, 346, 367, 367, 388, 388]}, "(0, ζ, 0)": {"ζ = 0": [0, 0, 0, 58, 75, 81, 103, 104, 107, 108, 115, 118, 128, 144, 146, 151, 153, 153, 167, 167, 177, 184, 187, 194, 282, 300, 318, 328, 336, 343, 347, 348, 365, 368, 372, 403], "ζ = 1/4*": [41, 66, 69, 69, 73, 77, 87, 106, 107, 108, 109, 117, 135, 143, 148, 153, 158, 161, 162, 166, 168, 176, 197, 199, 281, 295, 314, 331, 347, 353, 354, 357, 363, 372, 375, 395], "ζ = 1/2": [48, 48, 58, 58, 90, 90, 105, 105, 112, 112, 114, 114, 136, 136, 144, 144, 158, 158, 161, 161, 188, 188, 198, 198, 289, 289, 318, 318, 360, 360, 364, 364, 373, 373, 381, 381]}, "(0, 0, ζ)": {"ζ = 0": [0, 0, 0, 58, 75, 81, 103, 104, 107, 108, 115, 118, 128, 144, 146, 151, 153, 153, 167, 167, 177, 184, 187, 194, 282, 300, 318, 328, 336, 343, 347, 348, 365, 368, 372, 403], "ζ = 1/4*": [31, 33, 65, 71, 76, 77, 104, 106, 106, 107, 119, 120, 124, 135, 137, 148, 156, 164, 166, 166, 174, 184, 191, 194, 285, 298, 321, 330, 334, 343, 344, 348, 362, 365, 376, 397], "ζ = 1/2": [56, 56, 60, 60, 95, 95, 106, 106, 116, 116, 117, 117, 121, 121, 134, 134, 162, 162, 164, 164, 182, 182, 194, 194, 292, 292, 328, 328, 336, 336, 347, 347, 361, 361, 386, 386]}}, "density_of_states": {"bin_width_cm-1": 25, "percent_of_modes": [1, 3, 5, 9, 14, 9, 14, 9, 1, 0, 0, 4, 6, 5, 12, 5, 0], "percent_imaginary": 1.7}, "mean_frequency_cm-1": null, "zero_point_energy_meV_per_atom": null, "vibrational_entropy_J_per_K_mol_atoms": null, "isochoric_heat_capacity_J_per_K_mol_atoms": null}, "ground_state": {"method": "r²SCAN", "program": "our DFT code", "energy_above_hull_meV_per_atom": 32, "magnetic_order": "none"}, "notes_on_the_results": {"notes": ["The imaginary modes weren't calculated again with more k-points, although too few can make one where the bands are steep.", "There are imaginary modes at 2 of the 9 wavevectors that were calculated. The lowest calculated mode is 51i cm⁻¹ at q = (1/2, 1/2, 0). It has 58% of its kinetic energy on Ta and 36% on Rh. So the crystal, as calculated, would distort at 0 K, unless zero-point motion prevents it. Heat can make such a structure stable, which harmonic phonons can't show.", "The sums over the modes don't count as values, since they need every mode to be real. With every imaginary mode, which is 1.7% of all, taken as a real one of the same size, the sums over the zone give a mean frequency of 198 cm⁻¹, a zero-point energy of 36.9 meV per atom, and at 298 K an entropy of 32.0 and a heat capacity of 22.7 J/(K·mol of atoms). The lowest gap in the spectrum runs from 204 to 281 cm⁻¹."]}, "run_times": {"this_property": ["Our DFT code, r²SCAN single point (12 atoms, 512 k-points): 16 s on 4 vCPUs (AMD EPYC).", "Our DFT code, r²SCAN single point, 68 runs: from 17 s (12 atoms, 512 k-points) to 2.9 min (24 atoms, 256 k-points) on 16 vCPUs, summing to 77 min.", "phonopy, phonon spectrum and thermal properties from given force constants (12 atoms): 2 s on 4 vCPUs (Intel Xeon).", "phonopy, phonon density of states from given force constants (12 atoms): 2 s on 4 vCPUs (Intel Xeon).", "phonopy, phonon dispersion from given force constants (12 atoms): 1 s on 4 vCPUs (Intel Xeon).", "Together these used 21 vCPU-hours."]}}